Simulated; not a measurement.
{"formula": "LaAl(BO3)2", "space_group": "R-3", "property": "large polarons", "method": {"name": "r²SCAN, by Fröhlich's model and Feynman's solution of it, from the band masses, the Born charges and the vibrations at Γ", "program": "dft", "known_error": "In our tests on six simple semiconductors and halides, the electrons' coupling lay within 20% of the value that follows from measurements in five (listed by Devreese, arXiv:cond-mat/0004497) and was half of it in CuCl (whose measured phonon we took from memory), and holes, edges of d or f bands and compounds of Pb, Bi or Po weren't tested."}, "notes": ["Masses are in electron masses, at the polar phonons' energy from each band edge, and α is the Fröhlich coupling. The model leaves out short-range forces, which can trap a carrier whatever its α.", "Here k is in the reciprocal vectors of the cell that is given.", "The remaining notes are on the crystal's structure and ground state.", "The gap in r²SCAN is typically 20 to 30% too narrow, by our tests."], "caution": "Some of these results are doubtful; see the notes after them.", "structure": {"cell": {"a": 4.804, "c": 15.83}, "sites": [["La", "3a", 0, 0, 0], ["Al", "3b", 0, 0, 0.5], ["B", "6c", 0, 0, 0.2341], ["O", "18f", 0.0205, 0.4199, 0.9046]], "relaxed_in": "r²SCAN", "starting_structure": "a calculated one from the Alexandria database"}, "values": {"electron_frohlich_coupling": null, "electron_polaron_binding_meV": null, "electron_polaron_mass_m_e": null, "hole_frohlich_coupling": 7.31, "hole_polaron_binding_meV": null, "hole_polaron_mass_m_e": null, "mean_longitudinal_polar_phonon_meV": 57}, "ground_state": {"method": "r²SCAN", "program": "dft", "energy_above_hull_meV_per_atom": 10, "magnetic_order": "none"}, "notes_on_the_results": {"notes": ["ε∞ is 3.26 and ε₀ is 15.0, and 1/ε∞ − 1/ε₀, as a mean over directions, is 0.239. The longitudinal polar modes that screen most lie between 21 and 171 meV. One mean stands for them only roughly.", "Electrons, at the zone-boundary point k = (0, 0, 1.5): the conductivity mass is 4.6, and α uses ⟨√m⟩² = 5.7. Summed over the polar modes, α is 9.58, and with a mean phonon of 56 meV the length √(ħ/2mω) is 3.4 Å. The polaron is bound by 712 meV, and its mass is 1900. With the band's anisotropy, the coupling is taken to add to the polaron's mass as α = 13.02 would in a round band. By direction and band, the masses run from about 2.9 to 44 or more, so one mass stands for them only roughly. The polaron's binding and mass are unsure, since so strongly coupled a carrier may well trap itself and hop, which a large polaron's model doesn't describe. None of these numbers for the electrons counts as a value, since in r²SCAN another valley at Γ, or a flat stretch of the band, lies within 0.05 eV of their edge, and the model leaves that out.", "Holes, at a point near k = (0.27, −0.24, 0.44): the conductivity mass is 3.0, and α uses ⟨√m⟩² = 3.4. Summed over the polar modes, α is 7.31, and with a mean phonon of 57 meV the length √(ħ/2mω) is 4.5 Å. The polaron is bound by 488 meV, and its mass is 130. With the band's anisotropy, the coupling is taken to add to the polaron's mass as α = 8.43 would in a round band. By direction and band, the masses run from about 1.6 to 7.4 or more, so one mass stands for them only roughly. The polaron's binding and mass count as no value, since so strongly coupled a carrier may well trap itself and hop, which a large polaron's model doesn't describe."]}, "run_times": {"this_property": ["r²SCAN DFPT Γ-point phonons, permittivity and Born charges with their ground state (10 atoms, 98 k-points, further k-points of its own for the field's response): 11 s on 16 vCPUs (AMD EPYC).", "r²SCAN single point with band energies, 5 runs (10 atoms, 98 k-points): from 5 s (bands at 3 k-points) to 9 s (bands at 77 k-points) on 4 vCPUs (AMD EPYC), summing to 31 s.", "r²SCAN single point with band energies (10 atoms, 98 k-points, bands at 393 k-points): 7 s on 16 vCPUs (AMD EPYC).", "Together these used 6.9 vCPU-minutes."]}}